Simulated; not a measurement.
{"material": "In(101) on YF₃(010) (β-YF₃ structure)", "family": "metal films on oxides and halides", "design": {"metal": "In(101)", "substrate": "YF3(010)"}, "interface": "In(101) on YF₃(010) (β-YF₃ structure)", "metal_structure": "body-centred tetragonal", "model": "A clean film on a clean face, at 0 K. It is strained to a common cell with at least six of its atoms to a layer, and never to a smaller one or a multiple of that, even where the two lattices match, so it usually meets the face at many different sites. The work of adhesion is the work to part them, or twice the metal's surface energy if that is less. The contact angle follows from it by the Young–Dupré equation.", "method": "r²SCAN+rVV10 with PAW at 450 eV, in the DFT code. The learned potential PET-MAD searched for the face's reconstruction and the film's placing, and DFT relaxed the lowest that it found, with the ceramic's lower half held and the film's outer layers rigid. There is no dipole correction. Each material's crystal and surface energy, and an insulator's band edges, were calculated once beforehand, and aren't among this design's timed runs.", "check_against_measurements": {"summary": "The work of adhesion was compared with published wetting, mostly read at second hand (Harding 1970, Ogino 1973, Li 1992, Gladkikh 2015, and others). Nearly all is of liquid drops, whose works were divided by 0.78, the median ratio of the liquids' measured tensions to the calculated surface energies. On 46 pairs, changes were 0.73 J/m² off, against 0.84 for predicting none, but changes of substrate alone were no better than predicting none, and Fe, Co and Ni on silica came out about 1 J/m² too low. So the least change is supported only for a change of metal. A single contact angle, fitted to all pairs, does better, at 0.60. Pairs that reacted in the laboratory were left out, though some are allowed here, such as Ti on MgO. The angle was not scored, and the height and the barrier are unchecked. Three pairs that were found later, on Y₂O₃ and BaTiO₃, were missed by 0.4 to 0.6 J/m², and leave those figures nearly as they are. Only 16 of the listed crystals were compared, so the rest are unchecked, as are films of Sb, Bi and compounds.", "properties": {"work of adhesion": {"bar": "missed, with an error in a change of 0.73 J/m² where at most 0.45 was allowed, and 73% of signs right where 80% were needed", "least_change_taken_as_resolved": "0.8 J/m²"}}, "failed": {"a work of adhesion's change between two substrates": "an error in a change of 0.68 J/m², against a bar of 0.45 and 0.60 for predicting no change"}}, "known_limit": "The work to part is the strained film's, while the metal's surface energy is the unstrained one. The contact angle, the cap on the work of adhesion and any interface energy therefore mix the two, and may be biased where the strain changes the film's area by over 5%, as it does in this cell. The size of that bias wasn't calculated.", "work_of_adhesion_J_per_m2": 0.26, "work_to_part_J_per_m2": 0.26, "work_to_part_before_sides_relax_J_per_m2": 0.27, "work_to_part_by_PET_MAD_J_per_m2": 0.14, "contact_angle_degrees": 119, "metal_surface_energy_J_per_m2": 0.52, "ceramic_surface_energy_mean_of_both_faces_J_per_m2": 0.81, "first_layer_above_highest_ceramic_atom_angstrom": 2.95, "first_layer_to_nearest_ceramic_atom": {"In–F": {"least_angstrom": 2.96, "mean_angstrom": 3.32}, "In–Y": {"least_angstrom": 4.23, "mean_angstrom": 4.47}}, "in_the_top_angstrom_of_a_cell_of_the_bare_face": "2 F", "area_angstrom2": 110.7, "film_principal_strains": [0.0642, -0.0049], "angle_as_laid_between_film_shortest_in_plane_bond_and_face_shortest_repeat_degrees": 44.3, "k_mesh": [3, 2, 1], "electron_barrier_with_HSE06_edges_eV": 3.52, "ceramic_HSE06_gap_on_its_mesh_eV": 10.32, "barrier_range_over_the_middle_atoms_eV": 0.02, "barrier_definition": "The bulk's HSE06 conduction edge, lined up on the electrostatic potential at the slab's middle atoms, less the slab's r²SCAN+rVV10 Fermi level. The range is the span of those atoms' line-ups. That span is between single sites of a thin, relaxed slab, and isn't the mean's error. In 173 test designs the innermost atoms alone moved the mean by at most about 0.25 eV.", "bulk_HSE06_and_r2SCAN_edges_seconds_on_16_CPUs": 31, "crystals": ["YF₃ is indexed in Pnma, with a = 6.364 Å, b = 6.838 Å, c = 4.347 Å, as DFT relaxed it. It started from the Crystallography Open Database's entry 4124705, which PET-MAD relaxed first."], "structure_relaxed_by_PET_MAD": {"cell_angstrom": [[8.694, 0.0, 0.0], [0.0, 12.729, 0.0], [0.0, 0.0, 34.672]], "elements": ["F", "F", "F", "F", "F", "F", "F", "F", "Y", "Y", "Y", "Y", "Y", "Y", "Y", "Y", "F", "F", "F", "F", "F", "F", "F", "F", "F", "F", "F", "F", "F", "F", "F", "F", "F", "F", "F", "F", "F", "F", "F", "F", "Y", "Y", "Y", "Y", "Y", "Y", "Y", "Y", "F", "F", "F", "F", "F", "F", "F", "F", "F", "F", "F", "F", "F", "F", "F", "F", "F", "F", "F", "F", "F", "F", "F", "F", "Y", "Y", "Y", "Y", "Y", "Y", "Y", "Y", "F", "F", "F", "F", "F", "F", "F", "F", "F", "F", "F", "F", "F", "F", "F", "F", "F", "F", "F", "F", "F", "F", "F", "F", "Y", "Y", "Y", "Y", "Y", "Y", "Y", "Y", "F", "F", "F", "F", "F", "F", "F", "F", "F", "F", "F", "F", "F", "F", "F", "F", "In", "In", "In", "In", "In", "In", "In", "In", "In", "In", "In", "In", "In", "In", "In", "In", "In", "In", "In", "In", "In", "In", "In", "In", "In", "In", "In", "In", "In", "In", "In", "In", "In", "In", "In", "In", "In", "In", "In", "In", "In", "In", "In", "In"], "positions_angstrom": [[3.74, 1.011, 5.5], [3.74, 7.376, 5.5], [8.087, 1.011, 5.5], [8.087, 7.376, 5.5], [2.777, 4.194, 5.5], [2.777, 10.558, 5.5], [7.124, 4.194, 5.5], [7.124, 10.558, 5.5], [3.997, 5.563, 6.757], [3.997, 11.927, 6.757], [8.344, 5.563, 6.757], [8.344, 11.927, 6.757], [2.52, 2.38, 6.757], [2.52, 8.745, 6.757], [6.867, 2.38, 6.757], [6.867, 8.745, 6.757], [0.452, 3.318, 6.714], [0.452, 9.683, 6.714], [4.799, 3.318, 6.714], [4.799, 9.683, 6.714], [1.718, 0.136, 6.714], [1.718, 6.5, 6.714], [6.065, 0.136, 6.714], [6.065, 6.5, 6.714], [2.73, 4.236, 8.074], [2.73, 10.6, 8.074], [7.076, 4.236, 8.074], [7.076, 10.6, 8.074], [3.788, 1.054, 8.074], [3.788, 7.418, 8.074], [8.135, 1.054, 8.074], [8.135, 7.418, 8.074], [1.644, 2.139, 8.891], [1.644, 8.503, 8.891], [5.991, 2.139, 8.891], [5.991, 8.503, 8.891], [0.527, 5.321, 8.892], [0.527, 11.685, 8.892], [4.874, 5.321, 8.892], [4.874, 11.685, 8.892], [0.281, 0.831, 10.19], [0.281, 7.196, 10.19], [4.628, 0.831, 10.19], [4.628, 7.196, 10.19], [1.89, 4.013, 10.19], [1.89, 10.378, 10.19], [6.237, 4.013, 10.19], [6.237, 10.378, 10.19], [3.969, 3.042, 10.198], [3.969, 9.407, 10.198], [8.316, 3.042, 10.198], [8.316, 9.407, 10.198], [2.55, 6.225, 10.198], [2.55, 12.589, 10.198], [6.897, 6.225, 10.198], [6.897, 12.589, 10.198], [0.514, 5.308, 11.468], [0.514, 11.672, 11.468], [4.861, 5.308, 11.468], [4.861, 11.672, 11.468], [1.66, 2.126, 11.468], [1.66, 8.49, 11.468], [6.007, 2.126, 11.468], [6.007, 8.49, 11.468], [3.842, 1.043, 12.384], [3.844, 7.409, 12.382], [8.188, 1.044, 12.383], [8.19, 7.409, 12.38], [2.679, 4.224, 12.382], [2.678, 10.59, 12.382], [7.025, 4.224, 12.382], [7.025, 10.59, 12.382], [4.08, 5.506, 13.62], [4.078, 11.868, 13.62], [8.426, 5.508, 13.618], [8.426, 11.87, 13.618], [2.437, 2.324, 13.62], [2.438, 8.686, 13.621], [6.785, 2.325, 13.621], [6.786, 8.687, 13.619], [0.371, 3.297, 13.66], [0.371, 9.662, 13.662], [4.719, 3.296, 13.66], [4.718, 9.663, 13.659], [1.804, 0.114, 13.661], [1.804, 6.476, 13.656], [6.146, 0.114, 13.664], [6.15, 6.477, 13.658], [2.702, 4.197, 14.964], [2.7, 10.563, 14.965], [7.048, 4.201, 14.965], [7.042, 10.569, 14.963], [3.821, 1.019, 14.966], [3.819, 7.381, 14.964], [8.162, 1.02, 14.965], [8.167, 7.385, 14.961], [1.627, 2.102, 15.806], [1.632, 8.464, 15.804], [5.971, 2.114, 15.813], [5.968, 8.476, 15.798], [0.548, 5.289, 15.797], [0.546, 11.657, 15.799], [4.89, 5.288, 15.805], [4.884, 11.655, 15.82], [0.327, 0.786, 17.077], [0.332, 7.151, 17.074], [4.673, 0.8, 17.073], [4.677, 7.157, 17.079], [1.835, 3.974, 17.076], [1.829, 10.331, 17.077], [6.19, 3.987, 17.079], [6.189, 10.333, 17.075], [3.897, 3.032, 17.185], [3.897, 9.401, 17.187], [8.247, 3.028, 17.179], [8.248, 9.396, 17.158], [2.62, 6.204, 17.183], [2.623, 12.574, 17.185], [6.965, 6.217, 17.161], [6.953, 12.583, 17.176], [0.595, 5.33, 18.396], [0.598, 11.699, 18.393], [4.971, 5.348, 18.408], [4.961, 11.712, 18.436], [1.567, 2.149, 18.408], [1.549, 8.515, 18.406], [5.902, 2.17, 18.42], [5.916, 8.523, 18.393], [11.778, 17.683, 21.295], [11.031, 14.288, 21.151], [10.415, 10.955, 21.295], [9.591, 20.163, 21.254], [8.573, 16.636, 21.247], [7.908, 13.165, 21.346], [7.314, 9.71, 21.296], [6.333, 18.956, 21.299], [14.162, 15.338, 21.165], [13.556, 11.859, 21.097], [12.718, 8.496, 21.318], [12.203, 15.724, 23.913], [11.516, 12.3, 23.932], [10.697, 8.834, 23.926], [9.814, 18.082, 23.906], [9.095, 14.616, 23.922], [8.333, 11.172, 23.934], [7.523, 20.41, 23.928], [6.658, 16.86, 23.918], [5.893, 13.439, 23.908], [13.872, 9.969, 23.914], [13.018, 19.171, 23.918], [13.524, 17.142, 26.473], [12.734, 13.67, 26.473], [11.943, 10.199, 26.473], [11.153, 19.456, 26.473], [10.363, 15.985, 26.473], [9.572, 12.513, 26.473], [8.782, 9.042, 26.473], [7.992, 18.299, 26.473], [7.201, 14.828, 26.473], [6.411, 11.356, 26.473], [14.314, 20.613, 26.473], [11.552, 17.378, 29.172], [10.762, 13.906, 29.172], [9.971, 10.435, 29.172], [9.181, 19.692, 29.172], [8.391, 16.221, 29.172], [7.6, 12.749, 29.172], [6.81, 9.278, 29.172], [6.02, 18.535, 29.172], [13.923, 15.063, 29.172], [13.133, 11.592, 29.172], [12.342, 20.849, 29.172]]}, "structure_relaxed_by_DFT": {"cell_angstrom": [[8.694, 0.0, 0.0], [0.0, 12.729, 0.0], [0.0, 0.0, 34.672]], "elements": ["F", "F", "F", "F", "F", "F", "F", "F", "Y", "Y", "Y", "Y", "Y", "Y", "Y", "Y", "F", "F", "F", "F", "F", "F", "F", "F", "F", "F", "F", "F", "F", "F", "F", "F", "F", "F", "F", "F", "F", "F", "F", "F", "Y", "Y", "Y", "Y", "Y", "Y", "Y", "Y", "F", "F", "F", "F", "F", "F", "F", "F", "F", "F", "F", "F", "F", "F", "F", "F", "F", "F", "F", "F", "F", "F", "F", "F", "Y", "Y", "Y", "Y", "Y", "Y", "Y", "Y", "F", "F", "F", "F", "F", "F", "F", "F", "F", "F", "F", "F", "F", "F", "F", "F", "F", "F", "F", "F", "F", "F", "F", "F", "Y", "Y", "Y", "Y", "Y", "Y", "Y", "Y", "F", "F", "F", "F", "F", "F", "F", "F", "F", "F", "F", "F", "F", "F", "F", "F", "In", "In", "In", "In", "In", "In", "In", "In", "In", "In", "In", "In", "In", "In", "In", "In", "In", "In", "In", "In", "In", "In", "In", "In", "In", "In", "In", "In", "In", "In", "In", "In", "In", "In", "In", "In", "In", "In", "In", "In", "In", "In", "In", "In"], "positions_angstrom": [[3.74, 1.011, 5.5], [3.74, 7.376, 5.5], [8.087, 1.011, 5.5], [8.087, 7.376, 5.5], [2.777, 4.194, 5.5], [2.777, 10.558, 5.5], [7.124, 4.194, 5.5], [7.124, 10.558, 5.5], [3.997, 5.563, 6.757], [3.997, 11.927, 6.757], [8.344, 5.563, 6.757], [8.344, 11.927, 6.757], [2.52, 2.38, 6.757], [2.52, 8.745, 6.757], [6.867, 2.38, 6.757], [6.867, 8.745, 6.757], [0.452, 3.318, 6.714], [0.452, 9.683, 6.714], [4.799, 3.318, 6.714], [4.799, 9.683, 6.714], [1.718, 0.136, 6.714], [1.718, 6.5, 6.714], [6.065, 0.136, 6.714], [6.065, 6.5, 6.714], [2.73, 4.236, 8.074], [2.73, 10.6, 8.074], [7.076, 4.236, 8.074], [7.076, 10.6, 8.074], [3.788, 1.054, 8.074], [3.788, 7.418, 8.074], [8.135, 1.054, 8.074], [8.135, 7.418, 8.074], [1.644, 2.139, 8.891], [1.644, 8.503, 8.891], [5.991, 2.139, 8.891], [5.991, 8.503, 8.891], [0.527, 5.321, 8.892], [0.527, 11.685, 8.892], [4.874, 5.321, 8.892], [4.874, 11.685, 8.892], [0.281, 0.831, 10.19], [0.281, 7.196, 10.19], [4.628, 0.831, 10.19], [4.628, 7.196, 10.19], [1.89, 4.013, 10.19], [1.89, 10.378, 10.19], [6.237, 4.013, 10.19], [6.237, 10.378, 10.19], [3.969, 3.042, 10.198], [3.969, 9.407, 10.198], [8.316, 3.042, 10.198], [8.316, 9.407, 10.198], [2.55, 6.225, 10.198], [2.55, 12.589, 10.198], [6.897, 6.225, 10.198], [6.897, 12.589, 10.198], [0.514, 5.308, 11.468], [0.514, 11.672, 11.468], [4.861, 5.308, 11.468], [4.861, 11.672, 11.468], [1.66, 2.126, 11.468], [1.66, 8.49, 11.468], [6.007, 2.126, 11.468], [6.007, 8.49, 11.468], [3.838, 1.057, 12.336], [3.838, 7.421, 12.336], [8.184, 1.056, 12.336], [8.185, 7.421, 12.335], [2.682, 4.238, 12.336], [2.682, 10.603, 12.336], [7.03, 4.239, 12.335], [7.029, 10.604, 12.336], [4.065, 5.532, 13.613], [4.065, 11.896, 13.611], [8.413, 5.532, 13.612], [8.413, 11.897, 13.612], [2.454, 2.351, 13.613], [2.455, 8.714, 13.612], [6.802, 2.35, 13.611], [6.802, 8.714, 13.612], [0.376, 3.32, 13.602], [0.377, 9.685, 13.603], [4.724, 3.32, 13.603], [4.724, 9.685, 13.601], [1.797, 0.139, 13.602], [1.798, 6.502, 13.602], [6.142, 0.139, 13.604], [6.144, 6.503, 13.602], [2.706, 4.222, 14.913], [2.705, 10.587, 14.911], [7.052, 4.224, 14.91], [7.051, 10.59, 14.91], [3.816, 1.041, 14.91], [3.816, 7.405, 14.912], [8.162, 1.042, 14.911], [8.164, 7.405, 14.91], [1.616, 2.126, 15.73], [1.618, 8.488, 15.725], [5.962, 2.129, 15.726], [5.96, 8.492, 15.724], [0.56, 5.307, 15.725], [0.561, 11.674, 15.724], [4.904, 5.309, 15.727], [4.903, 11.671, 15.728], [0.335, 0.799, 17.047], [0.337, 7.163, 17.045], [4.682, 0.802, 17.038], [4.684, 7.166, 17.05], [1.838, 3.983, 17.051], [1.837, 10.344, 17.046], [6.186, 3.987, 17.041], [6.188, 10.345, 17.044], [3.902, 3.039, 17.089], [3.906, 9.407, 17.092], [8.247, 3.037, 17.09], [8.251, 9.404, 17.079], [2.62, 6.22, 17.091], [2.62, 12.586, 17.093], [6.966, 6.222, 17.08], [6.96, 12.589, 17.084], [0.58, 5.337, 18.286], [0.58, 11.699, 18.282], [4.943, 5.34, 18.291], [4.935, 11.707, 18.294], [1.586, 2.155, 18.294], [1.586, 8.519, 18.285], [5.93, 2.159, 18.292], [5.945, 8.52, 18.282], [11.775, 17.546, 21.243], [11.106, 14.054, 21.244], [10.314, 10.66, 21.278], [9.482, 19.925, 21.255], [8.648, 16.378, 21.239], [7.911, 12.974, 21.236], [7.15, 9.508, 21.24], [6.328, 18.737, 21.253], [14.2, 15.28, 21.254], [13.465, 11.789, 21.244], [12.647, 8.307, 21.239], [12.27, 15.684, 23.838], [11.531, 12.204, 23.85], [10.742, 8.732, 23.824], [9.896, 18.003, 23.813], [9.135, 14.521, 23.824], [8.356, 11.077, 23.816], [7.553, 20.335, 23.83], [6.77, 16.846, 23.837], [5.982, 13.385, 23.825], [13.888, 9.883, 23.814], [13.082, 19.123, 23.802], [13.511, 17.268, 26.33], [12.72, 13.796, 26.33], [11.93, 10.325, 26.33], [11.14, 19.582, 26.33], [10.349, 16.11, 26.33], [9.559, 12.639, 26.33], [8.769, 9.168, 26.33], [7.978, 18.425, 26.33], [7.188, 14.953, 26.33], [6.398, 11.482, 26.33], [14.301, 20.739, 26.33], [11.539, 17.503, 29.029], [10.748, 14.032, 29.029], [9.958, 10.56, 29.029], [9.168, 19.818, 29.029], [8.377, 16.346, 29.029], [7.587, 12.875, 29.029], [6.797, 9.403, 29.029], [6.006, 18.661, 29.029], [13.91, 15.189, 29.029], [13.119, 11.718, 29.029], [12.329, 20.975, 29.029]]}, "run_times": ["search of a film's placings with PET-MAD (172 atoms): 89 s on 16 vCPUs (AMD EPYC).", "r²SCAN+rVV10 relaxation of a slab, 5 runs (44 to 172 atoms): 46 to 488 s each on 16 vCPUs (AMD EPYC).", "r²SCAN+rVV10 levels of a slab (172 atoms): 90 s on 16 vCPUs (AMD EPYC)."]}